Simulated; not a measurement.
{"formula": "SrGa2Si2O8", "space_group": "C2/c", "property": "dielectric response", "method": {"name": "r²SCAN perturbation theory, at 0 K", "program": "dft", "known_error": "In our tests against measurements, in r²SCAN, electronic permittivities of main-group and closed-shell compounds were typically 4% too high (65 crystals), and static ones under 20 were 4% off (85, mostly measured at room temperature)."}, "notes": ["The indices and the reflectance, at normal incidence, hold well below the gap and above the vibrations, and the polarisability is by Clausius and Mossotti's relation. A single permittivity is a mean over directions, and the single index and the reflectance follow from the mean electronic permittivity. The principal indices are listed lowest first, and the birefringence is their spread.", "Tensors have x along a and y in the plane of a and b, and a Born tensor is that of the atom at its site's listed position, with a row for each direction of the field. An element's sites are numbered in the structure's order.", "The listed frequencies are harmonic, at Γ and transverse, with each degenerate set given once. Stability away from Γ wasn't calculated.", "The remaining notes are on the crystal's structure and ground state.", "A real form can lie above another if it is made at high pressure or temperature. DFT can also misrank two forms, as r²SCAN puts rutile above anatase, and hcp Co above bcc.", "The gap in r²SCAN is typically 20 to 30% too narrow, by our tests."], "caution": "The crystal's structure or ground state is in some doubt; see the notes after the results.", "structure": {"cell": {"a": 13.253, "b": 13.169, "c": 8.504, "beta": 99.93}, "sites": [["Sr", "8f", 0.1842, 0.2463, 0.1993], ["Ga", "8f", 0.0799, 0.3735, 0.5242], ["Ga", "8f", 0.1301, 0.0713, 0.8804], ["Si", "8f", 0.0792, 0.1396, 0.508], ["Si", "8f", 0.1444, 0.4215, 0.9021], ["O", "8f", 0.0439, 0.1339, 0.9973], ["O", "8f", 0.059, 0.3743, 0.9977], ["O", "8f", 0.1076, 0.2503, 0.4405], ["O", "8f", 0.1189, 0.0647, 0.3795], ["O", "8f", 0.1356, 0.4568, 0.392], ["O", "8f", 0.1414, 0.1267, 0.6884], ["O", "8f", 0.1474, 0.3712, 0.729], ["O", "8f", 0.2503, 0.3751, 0.0061]], "relaxed_in": "r²SCAN", "starting_structure": "a measured one from the Crystallography Open Database"}, "values": {"static_permittivity": 8.08, "electronic_permittivity": 2.67, "ionic_permittivity": 5.42, "refractive_index": 1.63, "principal_refractive_indices": [1.624, 1.636, 1.64], "birefringence": 0.016, "reflectance_below_the_gap": 0.058, "electronic_polarisability_Å3_per_formula_unit": 15.6, "static_permittivity_tensor": [[9.58, 0, 2.3], [0, 7.57, 0], [2.3, 0, 7.11]], "electronic_permittivity_tensor": [[2.66, 0, -0.03], [0, 2.68, 0], [-0.03, 0, 2.67]], "born_charges_e": [{"site": "Sr", "mean": 2.53, "tensor": [[2.51, -0.02, -0.11], [0.05, 2.48, -0.05], [-0.12, -0.06, 2.6]]}, {"site": "Ga1", "mean": 2.77, "tensor": [[2.7, 0.06, -0.02], [0.06, 2.92, -0.04], [-0.01, -0.1, 2.7]]}, {"site": "Ga2", "mean": 2.73, "tensor": [[2.77, 0.15, 0.03], [0.11, 2.66, -0.04], [-0.01, -0.21, 2.75]]}, {"site": "Si1", "mean": 3.12, "tensor": [[3.06, -0.05, -0.11], [0, 3.15, 0.13], [-0.02, 0.06, 3.16]]}, {"site": "Si2", "mean": 3.06, "tensor": [[3.12, -0.28, -0.03], [-0.1, 3.01, -0.05], [-0.06, 0.36, 3.03]]}, {"site": "O1", "mean": -1.76, "tensor": [[-2.54, 0.17, 0.15], [0.23, -1.38, -0.22], [0.1, -0.18, -1.36]]}, {"site": "O2", "mean": -1.75, "tensor": [[-2.47, -0.21, 0.26], [-0.25, -1.45, 0.26], [0.12, 0.18, -1.34]]}, {"site": "O3", "mean": -1.87, "tensor": [[-1.4, -0.07, 0.36], [-0.12, -2.56, 0.05], [0.35, 0.05, -1.65]]}, {"site": "O4", "mean": -1.73, "tensor": [[-1.34, 0.29, 0.31], [0.32, -2.29, -0.47], [0.29, -0.37, -1.56]]}, {"site": "O5", "mean": -1.68, "tensor": [[-1.31, -0.33, 0.2], [-0.29, -2.39, 0.23], [0.22, 0.37, -1.33]]}, {"site": "O6", "mean": -1.76, "tensor": [[-1.37, -0.11, -0.24], [-0.12, -1.29, 0.28], [-0.24, 0.29, -2.62]]}, {"site": "O7", "mean": -1.79, "tensor": [[-1.38, 0.2, -0.19], [0.18, -1.37, -0.32], [-0.08, -0.37, -2.6]]}, {"site": "O8", "mean": -1.88, "tensor": [[-2.36, 0.1, -0.61], [0.03, -1.5, 0.05], [-0.54, 0.05, -1.79]]}], "infrared_active_frequencies_cm-1": [23, 72, 73, 80, 83, 105, 106, 112, 119, 119, 143, 145, 149, 157, 159, 162, 176, 177, 190, 191, 203, 207, 209, 227, 228, 238, 245, 271, 285, 300, 313, 318, 319, 321, 338, 342, 353, 364, 372, 424, 434, 440, 447, 467, 472, 484, 487, 510, 512, 542, 546, 579, 595, 603, 610, 633, 646, 668, 673, 901, 911, 919, 926, 956, 958, 965, 968, 973, 979, 985, 999, 1050, 1054, 1058, 1077], "permittivity_that_each_adds": [0.6, 0.03, 0.19, 0.02, 1.09, 0.07, 0.0, 0.37, 0.04, 0.07, 0.07, 0.2, 0.01, 0.05, 0.09, 0.0, 0.05, 0.12, 0.0, 0.19, 0.11, 0.04, 0.02, 0.26, 0.0, 0.21, 0.03, 0.02, 0.02, 0.03, 0.01, 0.11, 0.07, 0.02, 0.04, 0.02, 0.0, 0.03, 0.02, 0.09, 0.01, 0.09, 0.0, 0.05, 0.06, 0.01, 0.03, 0.02, 0.0, 0.01, 0.03, 0.04, 0.04, 0.0, 0.01, 0.02, 0.01, 0.03, 0.0, 0.17, 0.07, 0.01, 0.08, 0.0, 0.0, 0.0, 0.05, 0.01, 0.04, 0.0, 0.04, 0.03, 0.01, 0.0, 0.02], "other_optical_frequencies_cm-1": [51, 52, 70, 77, 77, 84, 96, 101, 106, 111, 114, 119, 126, 132, 136, 143, 147, 153, 155, 163, 170, 181, 194, 199, 199, 209, 221, 222, 231, 256, 277, 280, 292, 316, 321, 321, 335, 343, 345, 358, 366, 374, 428, 435, 447, 450, 466, 478, 496, 506, 516, 532, 543, 558, 578, 596, 605, 616, 653, 654, 668, 681, 902, 909, 920, 936, 958, 959, 969, 970, 975, 976, 981, 989, 993, 1039, 1053, 1080], "highest_polar_longitudinal_frequency_cm-1": 1101}, "ground_state": {"method": "r²SCAN", "program": "dft", "energy_above_hull_meV_per_atom": 19, "magnetic_order": "none"}, "notes_on_the_results": {"notes": ["Of the 5.42 that the ions add to the mean permittivity, 1.09 comes from the vibration at 83 cm⁻¹ (kinetic energy 66% Sr, 18% O and 10% Ga) and 0.60 from that at 23 cm⁻¹ (43% Sr, 28% O and 20% Ga). The polar vibrations' mean frequency, weighted by what each adds and taken over inverse squares, is 61 cm⁻¹.", "The lowest optical vibration's kinetic energy is 43% Sr, 28% O and 20% Ga, and the highest one's 66% O and 34% Si.", "The structure's symmetry forbids piezoelectricity.", "The remaining notes are on the crystal's structure and ground state.", "The crystal lies 19 meV per atom above another structure of this formula, one from the Materials Project in space group P2_1/c."]}, "run_times": {"this_property": ["r²SCAN DFPT Γ-point phonons, permittivity and Born charges with their ground state (52 atoms, 18 k-points, further k-points of its own for the field's response): 3.8 min on 16 vCPUs (AMD EPYC)."]}}